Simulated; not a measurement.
{"formula": "BiSb", "space_group": "Pmma", "property": "optical response and colour of a metal", "method": {"name": "r²SCAN+rVV10", "program": "dft", "known_error": "In our tests on 21 metals, its reflectance near 633 nm missed the measured one by 4 percentage points in the median, but by 19 to 28 in copper, TiN and AuAl₂, and in an earlier test by 38 in VN."}, "notes": ["The spectrum is that of independent particles, without local fields or spin–orbit coupling. The free electrons' damping isn't calculated, but taken as 0.1 eV. The transitions between bands are smeared by 0.1 eV, and their lifetimes, which would smooth peaks and dips, are left out.", "A reflectance is a flat surface's at normal incidence, and the colour is that of its mirror reflection in daylight. They and ε are means over polarisations. The film is free-standing and has that mean ε, and the sunlight is AM1.5G. The sphere is far smaller than the wavelength, and a value for a range is a mean over photon energy.", "The lowest plasmon is taken as the first energy at which ε₁ rises through zero with an ε₂ under 2, or under 5 if that zero is sharp. The strongest peak of energy loss can lie far higher. Over 8 eV ε₁ often grazes zero, so the plasmon can be many eV wide, and another zero could have counted. Its energy hasn't been tested against measurement."], "caution": "The crystal's structure or ground state is in some doubt; see the notes after the results.", "values": {"unscreened_plasma_energy_of_free_electrons_eV": 2.47, "least_unscreened_plasma_energy_over_polarisations_eV": 1.6, "polarisation_of_plasmon_and_onset": "along b", "lowest_plasmon_eV": 14.62, "interband_onset_eV": null, "reflectance_percent": {"450 nm": 77, "550 nm": 79, "633 nm": 76, "650 nm": 75}, "permittivity_at_633_nm": {"ε1": -13, "ε2": 44}, "interband_ε2": {"0.5 eV": 120, "0.75 eV": 84, "1 eV": 68, "1.25 eV": 50, "1.5 eV": 46, "2 eV": 43, "3 eV": 11, "5 eV": 4.1}, "plasmonic_quality_−ε1/ε2_at_633_nm": 0.3, "colour_CIELAB": {"L*": 91, "a*": -2, "b*": 1, "C*": 2}, "sunlight_absorbed_by_an_opaque_piece_percent": 26, "daylight_through_a_10_nm_film_percent": 10, "width_of_hyperbolic_range_eV": 0.29, "absorption_of_a_small_sphere_in_water_um2_per_um3": {"400 to 700 nm": 7.4, "700 to 1350 nm": 1.7}, "mean_interband_ε2_from_800_to_2500_nm": 70}, "structure": {"cell": {"a": 4.369, "b": 6.327, "c": 4.818}, "sites": [["Bi", "2e", 0.25, 0, 0.2161], ["Sb", "2f", 0.25, 0.5, 0.3025]], "relaxed_in": "r²SCAN+rVV10", "starting_structure": "a calculated one from the Alexandria database"}, "ground_state": {"method": "r²SCAN+rVV10", "program": "dft", "energy_above_hull_meV_per_atom": 27, "magnetic_order": "none"}, "notes_on_the_results": {"notes": ["The free electrons' plasma energy is 2.47 eV (1.7 along a, 3.6 along b and 1.6 along c). The plasmon is given for light polarised along b, where the crystal conducts best. That polarisation's ε₁ first rises through zero at 0.16 eV, but with an ε₂ of 448 that is too damped to count as a plasmon. The lowest zero that is sharp, or has little loss, is the plasmon at 14.62 eV.", "Up to 8 eV, the mean ε₂ of the transitions between bands has local peaks of 5.9 at 5.6 eV and 3.9 at 7.3 eV. For light polarised along b, the ε₂ of the transitions between bands is already over 1 at 0.3 eV, the lowest energy that is looked at, so no onset is given. A clear window, in which it stays under 1 just above the plasmon, is looked for only where the plasmon lies under 5 eV.", "At 633 nm, by axis, ε is −13 + 52i along a, −34 + 17i along b and 7.5 + 64i along c. Depending on the polarisation, it reflects 72% along a, 86% along b and 69% along c, a contrast of 17 points.", "Between 0.5 and 5 eV, a small sphere of it in water absorbs with its most prominent peak at 4.56 eV, where its cross-section for each volume is 138 μm² per μm³ and ε is −3.2 + 2.2i for the polarisation that absorbs most. The sphere's plasmon needs ε₁ near −3.5 and a small ε₂.", "From 1.08 eV to 1.37 eV the crystal is hyperbolic: ε₁ is negative for one polarisation and positive for another, and in both larger in size than ε₂. The loss matters least at 1.20 eV, where ε is 40 + 63i along a, −83 + 63i along b and 34 + 29i along c. Its lower end is set by the negative ε₁, and just beyond it ε is −97 + 100i along b. Its upper end is set by the positive ε₁, and just beyond it ε is 35 + 35i along c.", "The remaining notes are on the crystal's structure and ground state.", "The crystal lies 27 meV per atom above another structure of this formula, one from the Materials Project in space group R3m."]}, "run_times": {"this_property": ["r²SCAN+rVV10 single point with independent-particle optics (4 atoms, 420 k-points, 210-point k-mesh for the optics, 68 bands, k·p interpolation between the k-points): 98 s on 4 vCPUs (Intel Xeon)."]}}